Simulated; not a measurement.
{"formula": "GaAl7N8", "space_group": "Cm", "property": "barrier to an ion's migration", "of": {"ion": "N", "charge": -3, "mechanism": "vacancy", "path": "the easiest"}, "method": {"name": "HSE06 in a supercell, on paths from nudged elastic bands in the learned potential PET-MAD", "program": "The DFT code, with UPET 0.3.1 and ASE 3.30 for the paths", "known_error": "In our tests on 21 barriers of charged defects in insulators, nearly all of them vacancies, HSE06 missed the measured one by 0.16 eV on average and was too low in 17, where r²SCAN missed by 0.13 eV; none of those had a charge of over 2, for which supercells err more; the highest of those barriers is about 2.7 eV."}, "notes": ["The barrier is the least energy, above the lowest form of one isolated vacancy, at which the hops that were found join into an endless path. The energy to make the vacancy, its binding to other defects, and zero-point motion are left out.", "The potential's own values come from structures that the learned potential PET-MAD relaxed and DFT didn't. The potential was trained on r²SCAN, and has no notion of charge.", "HSE06 samples the supercell's whole zone with one special k-point.", "An element's sites are numbered in the order in which the structure lists them.", "Fixed settings of the search for hops, unless a run says otherwise: BFGS relaxes the defect's forms to 0.015 eV/Å or for 150 steps, whichever comes first. A band starts with 5 to 9 images between its ends, and has springs of 1 eV/Å² and the improved tangent. FIRE moves it to 0.3 eV/Å or for 25 steps, and then, with its top image climbing and looser limits for the others, to 0.04 eV/Å or for 80 steps. A band that passes a resting place is split there. A top image that hasn't settled is then moved on its own, by BFGS. A hop is given up if its ends relax to other places, if over 0.12 eV/Å is left on its top image, or if an atom jumps over 2.2 Å between images. In a larger cell BFGS relaxes each form and saddle to 0.01 eV/Å or for 110 steps, with a saddle kept from moving along its band. Any band still running 120 minutes into the search is stopped, and so is any relaxation at 180 minutes.", "Fixed settings of DFT's correction of a hop: it takes up to 10 quasi-Newton steps, which start from the potential's force constants and move no atom over 0.2 Å. They end once the next is predicted to change the energy by under 0.02 eV, or 0.06 after the last that is allowed, and that change is added. A saddle whose first forces reach 0.15 eV/Å (rms) is also tested by a step off it, if any step is left. HSE06 takes its own such steps after the semilocal functional's, from that one's geometry and force constants wherever it has settled the cell.", "The remaining notes are on the crystal's structure and ground state.", "The gap in r²SCAN is typically 20 to 30% too narrow, by our tests."], "caution": "Some of these results are doubtful; see the notes after them.", "structure": {"cell": {"a": 10.018, "b": 6.231, "c": 7.364, "beta": 132.88}, "sites": [["Ga", "2a", 0, 0, 0], ["Al", "2a", 0.0854, 0, 0.6667], ["Al", "2a", 0.5012, 0, 0.0005], ["Al", "2a", 0.5827, 0, 0.666], ["Al", "4b", 0.2511, 0.2502, 0.5007], ["Al", "4b", 0.3348, 0.2494, 0.1681], ["N", "2a", 0.3109, 0, 0.0007], ["N", "2a", 0.3929, 0, 0.6667], ["N", "2a", 0.8053, 0, 1], ["N", "2a", 0.8928, 0, 0.6602], ["N", "4b", 0.0613, 0.2506, 0.5007], ["N", "4b", 0.1471, 0.2547, 0.1709]], "relaxed_in": "r²SCAN", "starting_structure": "an ordered model of a disordered alloy, made by putting other elements into a structure from the Materials Project or the Crystallography Open Database and relaxing it with the learned potential PET-OMat"}, "values": {"barrier_eV": 2.99, "path_crosses_the_crystal": "along b", "hops_calculated_in_DFT": [{"between": "N4 and N6", "length_Å": 3.05, "direction": "along ⟨112⟩", "saddle_above_the_lowest_form_eV": 2.92}, {"between": "N6 and N6", "length_Å": 3.17, "direction": "along b", "saddle_above_the_lowest_form_eV": 2.99}, {"between": "N6 and N6", "length_Å": 3.06, "direction": "along b", "saddle_above_the_lowest_form_eV": 3.01}, {"between": "N4 and N6", "length_Å": 3.18, "direction": "along ⟨112⟩", "saddle_above_the_lowest_form_eV": 3.07}, {"between": "N6 and N3", "length_Å": 3.02, "saddle_above_the_lowest_form_eV": 3.24}, {"between": "N3 and N5", "length_Å": 3.11, "direction": "along ⟨112⟩", "saddle_above_the_lowest_form_eV": 3.26}, {"between": "N6 and N2", "length_Å": 3.11, "direction": "along ⟨112⟩", "saddle_above_the_lowest_form_eV": 3.32}, {"between": "N3 and N5", "length_Å": 3.12, "direction": "along ⟨112⟩", "saddle_above_the_lowest_form_eV": 3.32}, {"between": "N3 and N1", "length_Å": 3.12, "direction": "along b", "saddle_above_the_lowest_form_eV": 3.34}, {"between": "N4 and N5", "length_Å": 3.08, "saddle_above_the_lowest_form_eV": 3.36}, {"between": "N6 and N5", "length_Å": 3.08, "saddle_above_the_lowest_form_eV": 3.38}, {"between": "N6 and N1", "length_Å": 3.08, "saddle_above_the_lowest_form_eV": 3.4}, {"between": "N4 and N2", "length_Å": 3.12, "direction": "along b", "saddle_above_the_lowest_form_eV": 3.42}, {"between": "N6 and N5", "length_Å": 3.07, "saddle_above_the_lowest_form_eV": 3.44}, {"between": "N4 and N3", "length_Å": 3.16, "direction": "in the ac plane", "saddle_above_the_lowest_form_eV": 3.45}, {"between": "N6 and N3", "length_Å": 3.16, "saddle_above_the_lowest_form_eV": 3.45}, {"between": "N4 and N5", "length_Å": 3.06, "saddle_above_the_lowest_form_eV": 3.49}, {"between": "N6 and N2", "length_Å": 3.12, "direction": "along ⟨112⟩", "saddle_above_the_lowest_form_eV": 3.49}, {"between": "N5 and N5", "length_Å": 3.11, "direction": "along b", "saddle_above_the_lowest_form_eV": 3.53}, {"between": "N3 and N2", "length_Å": 3.05, "direction": "in the ac plane", "saddle_above_the_lowest_form_eV": 3.56}, {"between": "N5 and N5", "length_Å": 3.12, "direction": "along b", "saddle_above_the_lowest_form_eV": 3.57}, {"between": "N1 and N5", "length_Å": 3.12, "direction": "along ⟨112⟩", "saddle_above_the_lowest_form_eV": 3.58}, {"between": "N1 and N5", "length_Å": 3.11, "direction": "along ⟨112⟩", "saddle_above_the_lowest_form_eV": 3.6}, {"between": "N1 and N2", "length_Å": 3.08, "direction": "in the ac plane", "saddle_above_the_lowest_form_eV": 3.72}, {"between": "N5 and N2", "length_Å": 3.07, "saddle_above_the_lowest_form_eV": 3.73}, {"between": "N4 and N1", "length_Å": 3.09, "direction": "in the ac plane", "saddle_above_the_lowest_form_eV": 3.73}, {"between": "N6 and N1", "length_Å": 3.1, "saddle_above_the_lowest_form_eV": 3.76}, {"between": "N5 and N2", "length_Å": 3.09, "saddle_above_the_lowest_form_eV": 3.78}], "energy_above_the_lowest_form_eV": {"N4": 0.0, "N6": 0.04, "N3": 0.19, "N1": 0.4, "N5": 0.42, "N2": 0.49}, "neighbours_of_the_moving_ion": {"at_the_limiting_saddle": "1 Ga at 1.83 Å and 4 Al at 2.15 to 2.36 Å", "nearest_other_atom_there": "N at 2.54 Å", "nearest_Ga_there_had_they_not_moved": "1.62 Å", "nearest_Ga_when_it_is_on_its_lattice_site": "1 at 1.94 Å"}, "by_the_learned_potential_alone": {"barrier_without_size_correction_eV": 5.33, "energies_along_the_limiting_hop_without_size_correction_eV": [0.0, 0.61, 2.11, 3.37, 4.56, 5.33, 3.6, 1.3, 0.02], "limiting_hop_bows_by_Å": 0.5}}, "ground_state": {"method": "r²SCAN", "program": "dft", "energy_above_hull_meV_per_atom": 3, "magnetic_order": "none"}, "notes_on_the_results": {"notes": ["The supercell has 64 atoms and repeats every 9.6 Å, with the crystal's lattice held. The vacancy is made by removing N³⁻, against a uniform background charge, so no polaron goes with it. A real vacancy may take a lower charge than that. The lattice is r²SCAN's, and HSE06's own could give another barrier. The potential has no notion of charge, so its own energies may be those of another charge.", "As the potential relaxes it in this supercell, without DFT, the vacancy is lowest at N6. It is 0.02 eV higher at N4, 0.07 eV higher at N3, 0.66 eV higher at N5 and 0.67 eV higher at N2.", "The barrier isn't corrected for the strain between the defect and its periodic copies, which is often worth 0.1 eV. The potential's correction, from a cell of 320 atoms (14.7 Å), wasn't applied, since the potential is too far from HSE06 here. By a sum over point charges, the charge's interaction with its copies makes the barrier too high by about 1.6 eV divided by the static permittivity, which wasn't calculated.", "For comparison, r²SCAN by the DFT code puts the limiting saddle 3.00 eV above the same form of the vacancy, in the same supercell, where HSE06 has 2.99.", "On the vacancy and the saddle as r²SCAN had relaxed them, HSE06 found forces of 0.05 and 0.05 eV/Å (rms), so small that the gain from relaxing was only estimated.", "HSE06's barrier was sought only for the easiest path. In the semilocal functional, the easiest path takes 3.00 eV, and joining hops into one network in all three directions takes 3.38 eV, by a calculation that rests partly on structures which only the potential relaxed.", "The saddle that limits the potential's easiest path in the larger cell lies there at 4.08 eV, against 5.33 eV in the supercell. The potential's own barrier is rough, as any over 3 eV is, since a potential learns few cells that are so squeezed.", "In the supercell the potential has 5.33 eV for the saddle that limits its own easiest path, and on the same structures, with no atom moved, a second potential, PET-OMat, has 4.65 eV.", "The search follows a limited number of forms and hops, and can miss a lower path. Of 42 candidate hops, 28 were followed to a saddle."]}, "run_times": {"this_property": ["HSE06 single point, 39 runs: from 10 s (16 atoms, 3×3×3 k-mesh) to 37 s (63 atoms, 1 k-point, charged cell) on 16 vCPUs, summing to 12 min.", "r²SCAN single point, 256 runs: from 6 s to 22 s (both of those: 63 atoms, 1 k-point, charged cell) on 4 vCPUs, summing to 51 min.", "The learned potential PET-MAD, relaxations and nudged elastic bands for a vacancy's hops (63 atoms, at least 28 paths, minima and saddles relaxed again with 319 atoms): 28 min on 16 vCPUs (AMD EPYC).", "The learned potential PET-MAD, finite-difference Hessian to precondition DFT's steps, 34 runs (63 atoms): 34 to 73 s each on 4 vCPUs, summing to 29 min.", "Together these used 16 vCPU-hours."]}}